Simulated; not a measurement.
{"property": "charge levels of a point defect", "host": "rutile GeO₂", "formula": "GeO2", "space_group": "P4_2/mnm", "defect": "Ga on a site of Ge", "symbol": "Ga_Ge", "method": "The defects' values and the gaps are calculated by DFT, and not measured. The main ones are the hybrid HSE06's, with PBE0's and r²SCAN's beside them where those were obtained. The program is the DFT code, a plane-wave PAW code, at 420 eV, with one mean-value k-point in each supercell. In every functional the cell is held at r²SCAN's lattice, and the host's sites and the distances between them are r²SCAN's. At each charge r²SCAN relaxed many starts in the small cell (sites, bonds made or broken, spins and random moves), and the best of those in the main cell. HSE06 then relaxed the best few at the charges that might be stable, with further starts where a carrier might settle on one atom. PBE0, whose gap is wider, relaxed HSE06's lowest states again. Charged cells have Kumagai and Oba's correction (Phys. Rev. B 89, 195205), by our own code, with the static permittivity. Band edges are the perfect crystal's in the same functional, a hybrid's from a coarse mesh plus r²SCAN's change to a fine one, and they aren't shifted to the measured gap. As a check of the size, r²SCAN's lowest structures were relaxed again in the large cell. There is no spin–orbit coupling, dispersion term or vibrational energy. Each run's spin is collinear and fixed. Open shells with no net spin were tried only on dangling bonds in a covalent crystal, or where some moments had turned over by themselves. Holes on separate anions were mostly tried only with parallel spins, so their net spin is undecided.", "known_error": "Against 60 measured levels of pairs, most of them in Si and none a deep one in an oxide, this method's HSE06 missed by 0.09 eV on average and by at most 0.42, so close levels or spins may be in the wrong order, and 14 of the 60 came out metastable or at or beyond a band's edge. Against 18 measured binding energies HSE06 missed by 0.21 eV on average and by at most 0.74, nearly always binding too strongly. Other functionals' values weren't checked against measurements. Levels in wide-gap oxides and nitrides are probably less sure, since they move with the share of exact exchange. The large cell moved about 95% of r²SCAN's levels and bindings by 0.09 eV or less, though it tends to move a layered host's further. Searching 61 defects again, with three times the random moves, found a lower state in HSE06 for 5 of them, by 0.2 to 0.5 eV, and at 7 of 183 stable charges.", "definitions": "Each charge has the lowest sites, shape and spin that were found for it, so a level may join states on unlike sites. Levels are thermodynamic. Stable charges, structures and unlabelled values are HSE06's. A level at or just beyond an edge is of a localised state, and may lie inside the real gap, above all where HSE06's is too narrow. Another functional's values are for the same charges, from its own valence band, and may lie outside its own gap. They're left out where no such state was obtained in it, or its lowest isn't counted. A state isn't counted if a carrier has over 30% of its weight spread on the far half of the atoms, so shallow, hydrogen-like levels are missing, and such a donor or acceptor shows as charged across the gap. Nor is one in which the host breaks down at an extreme charge, by joining its anions with more holes than the parts bring or by further atoms leaving their sites, though most that have a milder charge's shape do count, as do most pairs with v_O at +2. Such states weren't searched in full. A state's energy is its cell's less the perfect cell's, with its electrons exchanged at the valence band's top and no reservoir for its atoms. Its nearest atoms are in Å from its middle. An atom's moment is the spin in its share of the cell, which can be a neighbour's dangling bond's. A small v is a vacancy.", "notes_with_values_in_HSE06_unless_they_name_another_method": [], "band_gap_eV": {"HSE06": 3.74, "PBE0": 4.47, "r2SCAN": 2.52}, "stable_charges_in_HSE06": [0, -1], "charge_transition_levels": [{"transition": "(0/-1)", "above_valence_band_eV": {"HSE06": 0.23, "PBE0": 0.62}, "below_conduction_band_in_HSE06_eV": 3.51}], "states": [{"method": "HSE06", "charge": 2, "stable_for_fermi_levels_eV": null, "net_spin_μB": 3, "structure": "One Ga lies on a 6-fold site of Ge, with 6 O at 1.88 to 2.05 Å. Its largest moments, in μB, are 0.84 on O, 0.84 on O and 0.77 on O.", "energy_eV": {"HSE06": 514.979}, "of_which_Kumagai_Oba_correction_eV": 0.501}, {"method": "HSE06", "charge": 1, "stable_for_fermi_levels_eV": null, "net_spin_μB": 2, "structure": "One Ga lies on a 6-fold site of Ge, with 6 O at 1.86 to 2.08 Å. Its largest moments, in μB, are 0.84 on O and 0.84 on O.", "energy_eV": {"HSE06": 514.404}, "of_which_Kumagai_Oba_correction_eV": 0.109}, {"method": "HSE06", "charge": 0, "stable_for_fermi_levels_eV": [0.0, 0.23], "net_spin_μB": 1, "structure": "One Ga lies on a 6-fold site of Ge, with 6 O at 1.88 to 2.06 Å. Its largest moments, in μB, are 0.82 on O.", "energy_eV": {"HSE06": 514.383}, "of_which_Kumagai_Oba_correction_eV": 0, "nearest_atoms": ["Ga 0.00 0.00 0.00", "O 0.82 -0.82 -1.47", "O 0.80 -0.80 1.55", "O -0.93 0.93 -1.43", "O -1.45 -1.30 0.07", "O 1.30 1.45 0.07", "O -0.95 0.95 1.56"], "next_state_found": {"method": "HSE06", "higher_by_eV": {"HSE06": 0.13}, "net_spin_μB": 1, "structure": "One Ga lies on a 6-fold site of Ge, with 6 O at 1.87 to 2.08 Å. Its largest moments, in μB, are 0.78 on O."}}, {"method": "HSE06", "charge": -1, "stable_for_fermi_levels_eV": [0.23, 3.74], "net_spin_μB": 0, "structure": "One Ga lies on a 6-fold site of Ge, with 6 O at 1.94 to 1.97 Å.", "energy_eV": {"HSE06": 514.616}, "of_which_Kumagai_Oba_correction_eV": 0.154, "nearest_atoms": ["Ga 0.00 0.00 0.00", "O 0.87 -0.87 1.49", "O -0.87 0.87 -1.49", "O 0.87 -0.87 -1.49", "O -0.87 0.87 1.49", "O 1.39 1.39 0.00", "O -1.39 -1.39 0.00"]}], "search": {"charges_tried": [-3, -2, -1, 0, 1, 2], "r2SCAN_relaxations_in_the_small_cell": 281, "r2SCAN_relaxations_in_the_main_cell": 12, "HSE06_relaxations": 14}, "host_crystal": {"lattice": "relaxed in r²SCAN", "primitive_cell_Å": ["0.0000 0.0000 2.8698", "4.4105 0.0000 0.0000", "0.0000 4.4105 0.0000"], "atoms_Å": ["Ge 0.0000 0.0000 0.0000", "Ge 2.2052 2.2052 1.4349", "O 1.3496 1.3496 0.0000", "O 3.0609 3.0609 0.0000", "O 0.8556 3.5549 1.4349", "O 3.5549 0.8556 1.4349"], "static_permittivity_in_r2SCAN_xx_yy_zz": [14.1, 14.1, 10.4], "supercells": {"small": {"atoms": 84, "nearest_image_Å": 9.7}, "main": {"atoms": 144, "nearest_image_Å": 12.3, "matrix": [[3, 0, 2], [-3, 2, 0], [-3, 0, 2]], "k_point": [0.23, -0.23, 0.25]}, "large": {"atoms": 360, "nearest_image_Å": 16.4}}}, "run_times": ["search of many r²SCAN relaxations, four at a time, in the small cell, 6 runs (84 atoms): 438 to 1,534 s each on 16 vCPUs (AMD EPYC).", "r²SCAN relaxation, in the main cell, 13 runs: 38 to 181 s each on 8 vCPUs (AMD EPYC).", "HSE06 band edges, in the primitive cell (6 atoms): 9 s on 32 vCPUs (AMD EPYC).", "r²SCAN band edges, in the primitive cell, 2 runs (6 atoms): 5 to 11 s each on 32 vCPUs (AMD EPYC).", "HSE06 relaxation, in the main cell, 15 runs: 5 to 20 s each on one H100.", "r²SCAN relaxation, in the large cell, 2 runs: 5 to 7 s each on one H100.", "PBE0 relaxation, in the main cell, 5 runs: 5 to 10 s each on one H100.", "PBE0 band edges, in the primitive cell (6 atoms): 12 s on 32 vCPUs (AMD EPYC)."]}